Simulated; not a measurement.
{"formula": "ScGa5", "space_group": "Cmmm", "property": "orbital make-up of the electronic states", "method": {"name": "r²SCAN, with Löwdin's projections of the states", "program": "our DFT code", "known_error": "In our tests on 61 crystals, our DFT code and VASP agreed within 0.05 eV on a centre and 1 point on a share nine times in ten, but another choice of orbitals often changes a share by 10 to 60% of itself, and typically moves a centre by 0.1 eV, or by 0.3 for an early metal's d and 0.7 for a metal's p."}, "notes": ["Our DFT code projects the states on free atoms' orbitals, made orthogonal by Löwdin's method, and our own script averages over energy, so counts and shares are approximate.", "A shell's centre is the mean energy of the middle 80% of its filled states, over all its element's atoms, and its marks are the means around their 10% and 90% points. Its count includes its share of the bonds, so a formally empty shell has one too.", "Energies are from the Fermi level, and states are counted down to −17 eV. A shell may have gaps between its marks, so its centre is a mean and needn't be a level. Weight in a distant band can pull a mark far out, and the centre too.", "Densities of states are of both spins, and are converged to about 5%, except beside narrow peaks and in dips. Those at the Fermi level are averaged over about 0.1 eV, so beside a steep edge they take in its tail.", "The rest of the states lies in shells that aren't named, such as most elements' outer s, or in no orbital, as between the atoms. Most metals' empty p shells aren't projected on, so their neighbours' counts and shares take in part of that weight.", "The d shell of Sc is wide enough to take in part of the neighbours' states, so its weight in the filled states and at the Fermi level can be too high."], "structure": {"cell": {"a": 4.112, "b": 12.999, "c": 3.885}, "sites": [["Sc", "2a", 0, 0, 0], ["Ga", "2c", 0.5, 0, 0.5], ["Ga", "4i", 0, 0.3387, 0], ["Ga", "4j", 0, 0.1736, 0.5]], "relaxed_in": "r²SCAN", "starting_structure": "a calculated one from the Alexandria database"}, "values": {"filled_shells": {"Sc 3d": {"electrons_per_atom": 2.1, "centre_eV": -2.21, "lower_mark_eV": -6.2, "upper_mark_eV": -0.3}, "Ga 4s": {"electrons_per_atom": 1.1, "centre_eV": -5.96, "lower_mark_eV": -10.2, "upper_mark_eV": -1.6}, "Ga 4p": {"electrons_per_atom": 2.0, "centre_eV": -4.12, "lower_mark_eV": -9.2, "upper_mark_eV": -0.8}}, "states_at_the_fermi_level_per_eV_per_atom": 0.48, "mean_states_per_eV_per_atom_in_ranges_from_the_fermi_level": {"−1.5 to 0 eV": 0.37, "−0.3 to 0 eV": 0.49, "0 to 0.3 eV": 0.45, "0 to 1.5 eV": 0.49}, "shares_at_the_fermi_level_percent": {"Ga 4p": 51, "Sc 3d": 26, "Ga 4s": 20, "the rest": 4}, "states_at_the_fermi_level_per_eV_per_atom_of_its_element": {"Sc 3d": 0.73, "Ga 4s": 0.11, "Ga 4p": 0.29}}, "ground_state": {"method": "r²SCAN", "program": "our DFT code", "energy_above_hull_meV_per_atom": 127, "magnetic_order": "none"}, "notes_on_the_results": {"notes": ["Within 1.5 eV of the Fermi level the density of states, per eV and atom and averaged over about 0.1 eV, is highest (0.56) at +1.20 eV. Within 1.5 eV of the Fermi level it is lowest (0.30) at −0.90 eV."]}, "run_times": {"this_property": ["Our DFT code, r²SCAN single point with density of states (6 atoms, 9×9×9 k-mesh, 17×17×17 k-mesh for the density of states): 23 s on 16 vCPUs (Intel Xeon)."]}}